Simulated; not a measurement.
{"formula": "ScV3O9", "space_group": "C2/c", "property": "surface energy and band edges", "of": {"face": "(1 0 0)", "termination": "half a plane of Sc, with O at 0.29 Å beneath it as cut"}, "method": {"name": "r²SCAN on a slab, with HSE06 for the band edges that are marked so", "program": "dft", "known_error": "In our tests on ten faces, ionisation energies were on average 0.4 eV off in HSE06 and 0.8 in r²SCAN, and up to 1.1 and 1.7 too low (MgO), and seven faces' affinities 0.3 and 0.4 eV off on average, and up to 0.9 and 1.2; the surface energy is untested."}, "notes": ["The band edges are the crystal's own, and leave out the face's states in the gap.", "The cut leaves half of one plane on each side, and a face that ends in a whole plane can have very different values.", "The cut breaks 8.2 Sc–O (2.09 to 2.11 Å) bonds per nm², for the two new faces together.", "The slab is bare and stoichiometric. A learned potential (PET-OMat) chose its cut and starting positions, from which r²SCAN relaxed it, with its middle held. A reconstruction may have been missed.", "The remaining notes are on the crystal's structure and ground state.", "In our tests on thirteen oxides of pentavalent V, the gap in r²SCAN was from 13% narrower than the measured one to 30% wider, and more often wider."], "caution": "Some of these results are doubtful; see the notes after them.", "structure": {"cell": {"a": 14.39, "b": 7.134, "c": 10.293, "beta": 125.99}, "sites": [["Sc", "4c", 0.25, 0.25, 0], ["V", "4e", 0, 0.4683, 0.25], ["V", "8f", 0.1172, 0.1023, 0.1774], ["O", "4a", 0, 0, 0], ["O", "8f", 0.0698, 0.3236, 0.1935], ["O", "8f", 0.0976, 0.3986, 0.9019], ["O", "8f", 0.1575, 0.0309, 0.8341], ["O", "8f", 0.2251, 0.1281, 0.1627]], "relaxed_in": "r²SCAN", "starting_structure": "a calculated one from the Alexandria database", "slab": {"atoms": 78, "thickness_A": 17.5, "surface_cell": {"a": 7.13, "b": 10.29, "gamma": 90.0}}}, "values": {"surface_energy_J_per_m2": 0.75, "ionisation_energy_eV": 8.32, "electron_affinity_eV": 5.34, "ionisation_energy_hse06_eV": 9.09, "electron_affinity_hse06_eV": 4.98, "gap_at_face_eV": 2.63, "filled_surface_states_above_valence_top_eV": 0.35, "tensile_surface_stress_averaged_over_directions_N_per_m": -0.2, "outer_atoms_move_out_from_slab_middle_A": {"Sc": -1.39}}, "ground_state": {"method": "r²SCAN", "program": "dft", "energy_above_hull_meV_per_atom": 0, "magnetic_order": "none"}, "notes_on_the_results": {"notes": ["Relaxing moves Sc atoms by up to 1.7 Å, so the values are of a face that has rearranged, and may no longer end as it was cut."]}, "run_times": {"this_property": ["The learned potential PET-OMat, first guess at the structure, which DFT may not use (26 atoms): 13 s on 4 vCPUs (AMD EPYC).", "The learned potential PET-OMat, screening and relaxations of candidate slabs, 6 runs: from 2.8 min (at most 128 atoms, 1 face) to 12 min (at most 128 atoms, 13 faces) on 16 vCPUs, summing to 33 min.", "r²SCAN single point, 15 runs: from 15 s (52 atoms, 4 k-points, cell with vacuum) to 11 min (130 atoms, 35 k-points, cell with vacuum) on 16 vCPUs (AMD EPYC), summing to 40 min.", "r²SCAN single point, 5 runs (26 atoms): from 16 s (30 k-points) to 30 s (42 k-points) on 4 vCPUs (AMD EPYC), summing to 1.9 min.", "r²SCAN relaxation in a fixed cell, 4 runs (6 k-points, cell with vacuum): from 37 s (52 atoms, 8 steps) to 4.2 min (78 atoms, 9 steps) on 16 vCPUs (AMD EPYC), summing to 8.5 min.", "r²SCAN single point with band energies, 2 runs (6 k-points, bands at 14 k-points, cell with vacuum): 91 s (78 atoms) and 4.0 min (104 atoms) on 16 vCPUs.", "r²SCAN single point with band energies, 2 runs (26 atoms, bands at 1 k-point): 13 s (18 k-points) and 19 s (30 k-points) on 4 vCPUs (AMD EPYC).", "HSE06 single point with band energies (26 atoms, 30 k-points, bands at 3 k-points): 40 s on 16 vCPUs (AMD EPYC).", "HSE06 single point (52 atoms, 4 k-points, cell with vacuum): 49 min on 16 vCPUs (AMD EPYC).", "HSE06 single point (78 atoms, 4 k-points, cell with vacuum): 49 min on 32 vCPUs (AMD EPYC).", "Together these used 63 vCPU-hours.", "These runs were for 5 cuts of its faces together."]}}